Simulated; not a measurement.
{"formula": "Pt9GaSn2", "space_group": "P4/mmm", "property": "relaxed structure and formation energy", "method": {"name": "r²SCAN", "program": "our DFT code", "known_error": "On alloys and other crystals with few anions or none in our tests, it missed measured formation enthalpies by 0.05 eV per atom and volumes by 1.5% on average. Its competing phases and elements may have used any of our builds. Put on one zero, their energies agreed within 0.13 meV per atom in nine of ten, but about one magnetic run in fifty ended in another state."}, "notes": ["A learned potential took the relaxation's first steps, and DFT finished it. No distortion of lower symmetry was looked for, except any that an order of spins or orbitals brings, so the crystal may be unstable against one.", "The values with spin–orbit coupling rest on a further run, with no atom moved. All the others leave it out. In our tests on six compounds, our DFT code and VASP differed by 0.01 eV per atom on average in the coupling's effect on the formation energy.", "The hull is built from a list of measured and predicted phases of these elements, in the same method. Most of those were relaxed by a learned potential and then loosely by DFT, which in a few left the potential's cell as it was.", "In our tests the cohesive energies of 22 transition metals missed by 0.4 eV per atom on average, and a compound carries its elements' errors in proportion.", "The states at the Fermi level are averaged over about 0.1 eV.", "A label such as Pt1 counts that element's sites, in the structure's order.", "The formation energy is relative to fcc Pt, α-Ga and grey Sn.", "Our list of phases has no other structure of this formula, so none was compared.", "r²SCAN puts grey tin, the reference for Sn, about 0.1 eV per atom too far below white tin, the metal (against the real difference in Mehl et al., arXiv:2010.07168). So a metal's formation energy can be about 0.1 eV too high for each Sn atom, as our fit to measured intermetallics also finds, with a wide scatter. That changes its energy above the hull only where elemental Sn is a competing phase."], "structure": {"cell": {"a": 3.989, "c": 11.946}, "sites": [["Pt", "1a", 0, 0, 0], ["Pt", "2e", 0, 0.5, 0.5], ["Pt", "2g", 0, 0, 0.3306], ["Pt", "4i", 0, 0.5, 0.1591], ["Ga", "1c", 0.5, 0.5, 0], ["Sn", "2h", 0.5, 0.5, 0.3281]], "relaxed_in": "r²SCAN", "before_relaxation": {"source": "a calculated one from the Alexandria database", "space_group": "P4/mmm", "cell": {"a": 4.024, "c": 12.055}, "sites": [["Pt", "1a", 0, 0, 0], ["Pt", "2e", 0, 0.5, 0.5], ["Pt", "2g", 0, 0, 0.3306], ["Pt", "4i", 0, 0.5, 0.1591], ["Ga", "1c", 0.5, 0.5, 0], ["Sn", "2h", 0.5, 0.5, 0.3282]]}}, "values": {"formation_energy_eV_per_atom": -0.422, "energy_above_hull_meV_per_atom": 0, "cohesive_energy_eV_per_atom": 5.46, "band_gap_eV": 0.0, "states_at_fermi_level_per_eV_per_atom": 0.41, "unenhanced_sommerfeld_coefficient_mJ_per_K2_per_mol_of_atoms": 0.96, "density_g_per_cm3": 18.02, "volume_Å3_per_atom": 15.84, "magnetic_order": "none", "formation_energy_with_spin_orbit_eV_per_atom": -0.385, "band_gap_with_spin_orbit_eV": 0.0, "states_at_fermi_level_with_spin_orbit_per_eV_per_atom": 0.44, "dimensions_of_bonding": 3, "is_polar": false, "nearest_neighbours_Å": {"Pt–Ga": 2.76, "Pt–Pt": 2.76, "Pt–Sn": 2.82}, "neighbours": {"Pt1": "8 Pt at 2.76 Å and 4 Ga at 2.82 Å [cuboctahedron]", "Pt2": "8 Pt (4 at 2.82 and 4 at 2.84 Å) and 4 Sn at 2.86 Å [cuboctahedron]", "Pt3": "4 Sn at 2.82 Å and 8 Pt (4 at 2.84 and 4 at 2.86 Å) [cuboctahedron]", "Pt4": "8 Pt (2 at 2.76, 4 at 2.82 and 2 at 2.86 Å), 2 Ga at 2.76 Å and 2 Sn at 2.84 Å [cuboctahedron]", "Ga": "12 Pt (8 at 2.76 and 4 at 2.82 Å) [cuboctahedron]", "Sn": "12 Pt (4 at 2.82, 4 at 2.84 and 4 at 2.86 Å) [cuboctahedron]"}, "shortest_distances_of_other_pairs_Å": {"Ga–Sn": 3.92, "Ga–Ga": 3.99, "Sn–Sn": 3.99}, "lowest_mixture_of_other_formulas": [{"formula": "Pt12GaSn3", "space_group": "P4/mmm", "share_of_atoms": 0.889, "formation_energy_eV_per_atom": -0.415, "structure_is_from": "Alexandria"}, {"formula": "Pt3Ga", "space_group": "P4/mbm", "share_of_atoms": 0.111, "formation_energy_eV_per_atom": -0.48, "structure_is_from": "the Materials Project"}], "energy_above_that_mixture_meV_per_atom": 0}, "notes_on_the_results": {"notes": ["The relaxed crystal is itself among the listed phases, one from Alexandria.", "No lower state came from starting with parallel spins."]}, "run_times": {"relaxation_and_ground_state": ["The learned potential PET-MAD, first guess at the structure, which DFT may not use (12 atoms): 15 s on 4 vCPUs (AMD EPYC).", "Our DFT code, r²SCAN single point, 5 runs (12 atoms): from 10 s (243 k-points, light settings) to 20 s (486 k-points) on 4 vCPUs (AMD EPYC), summing to 79 s.", "Our DFT code, r²SCAN relaxation (12 atoms, 196 k-points, 5 steps): 9 s on 16 vCPUs (AMD EPYC).", "Our DFT code, r²SCAN single point with band energies (12 atoms, 256 k-points, bands at 126 k-points): 12 s on 16 vCPUs (AMD EPYC).", "Our DFT code, r²SCAN single point with density of states (12 atoms, 150 k-points, 1,200-point k-mesh for the density of states): 7 s on 16 vCPUs (AMD EPYC).", "Our DFT code, r²SCAN+SOC single point with density of states (12 atoms, 150 k-points, 1,200-point k-mesh for the density of states): 34 s on 16 vCPUs (AMD EPYC).", "Together these used 23 vCPU-minutes."]}}